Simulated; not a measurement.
{"series": "On surfaces of ZrF₄, Zn(CH₃)₂ hands one CH₃ to a metal atom, and leaves with one of the surface's halogen atoms", "what_changes": "the face or the site", "about": "These values are gathered from the members' own records, and the series may have further members that aren't given here. A pair of members is compared in the methods that have both. The methods disagree on it if two put it in opposite orders, each by more than any stated margin, and it's otherwise too close to tell if one is within that margin. Signs are counted likewise. A percentage is null where the mean size is within the margin. Agreement between methods doesn't show that they're right.", "quantities": [{"quantity": "the largest rise on the whole way from the reactants to the products, any desorption included, in eV", "methods_and_checks": ["A model of a step in thermal atomic layer etching. Materials and reagents are varied systematically, so this pair needn't be a known or workable etch. A star marks what is bound to the surface. Each gas is the one written molecule, though some would condense or form dimers, as those of Al and Ga do strongly. Plane-wave PAW DFT on slabs in the DFT code, with no zero-point terms. A learned potential proposed the structures, r²SCAN+rVV10 converged them, and any other method is a single point on those. This sort missed our check against the temperatures at which chlorosilanes begin to exchange Cl for F on fluoride powders, which tests only an order. Over 14 cases, the path's highest point over the free reagent in r²SCAN+rVV10 put 16 of 22 like pairs (73%) in the measured order, where the mark was 75% and chance gives 50%. No other reagent or sort of surface was tested. Si(CH₃)₄, which doesn't react, lay above SiCl₄ on 5 of the 5 fluorides that have both values, where the mark was 5 of 6. No single step's measured barrier was found. RPBE has no dispersion term, so can put a state that dispersion binds, as it does a large adsorbed molecule, far too high. The methods' agreement is therefore also counted without it. A search with twice the effort and another seed led DFT to a highest saddle or a product over 0.1 eV lower in 8 of 28 repeated cases (by up to 1.19 eV), and to another sort of outcome in 3. On bare oxides alone, it found a lower one in 4 of 7. "], "members": [{"member": "β-ZrF₄(-111)", "note": "F* + Zn(CH₃)₂ → CH₃* + ZnF(CH₃). Zn goes to a terminal F of the same Zr atom. In r²SCAN+rVV10 this path's own products lie 1.2 eV above the saddle.", "r²SCAN+rVV10": 1.87, "HSE06-D3(BJ)": 1.88, "rev-vdW-DF2": 1.71, "RPBE": 1.4, "ωB97M-V": 1.87}, {"member": "β-ZrF₄(100)", "note": "F* + Zn(CH₃)₂ → CH₃* + ZnF(CH₃). Zn goes to a terminal F of the same Zr atom. In r²SCAN+rVV10 this path's own products lie 1.8 eV above the saddle. Only a part of the step has a saddle, so this path may rise further. Its own record lists a doubt.", "r²SCAN+rVV10": 2.04, "HSE06-D3(BJ)": 1.91, "rev-vdW-DF2": 1.79, "RPBE": 1.38, "ωB97M-V": 2.0}, {"member": "β-ZrF₄(100) with one added ZrF₄ unit", "note": "F* + Zn(CH₃)₂ → CH₃* + ZnF(CH₃). Zn goes to a terminal F of the same Zr atom. The Zn–F bond is already made at the path's start, and its forming may have a barrier. In r²SCAN+rVV10 this path's own products lie 1.8 eV above the saddle. Its starting surface lies 0.1 eV above its lowest form. In r²SCAN+rVV10 it is the leaving molecule's desorption (with any later settling of the surface), after the exchange, from the most strongly bound state that was found, into which no path was calculated. Along the path alone it's 2.07 eV. Its own record lists a doubt. ", "r²SCAN+rVV10": 2.3, "HSE06-D3(BJ)": 2.17, "rev-vdW-DF2": 1.82, "RPBE": 1.33, "ωB97M-V": 2.31}], "agreement": {"margin": 0.03, "all methods but RPBE": {"on_each_member's_sign": {"agree": 3, "disagree": 0}, "on_each_pair's_order": {"agree": 1, "disagree": 0, "too_close_to_tell": 2}}, "all methods": {"on_each_member's_sign": {"agree": 3, "disagree": 0}, "on_each_pair's_order": {"agree": 0, "disagree": 2, "too_close_to_tell": 1}}, "HSE06-D3(BJ) against r²SCAN+rVV10": {"on_each_member's_sign": {"agree": 3, "disagree": 0}, "on_each_pair's_order": {"agree": 2, "disagree": 0, "too_close_to_tell": 1}, "mean_difference": -0.0833, "mean_absolute_difference_as_percent_of_the_mean_size": 4.3, "mean_absolute_difference_in_changes_between_members_as_percent_of_their_mean_size": 32.6}, "rev-vdW-DF2 against r²SCAN+rVV10": {"on_each_member's_sign": {"agree": 3, "disagree": 0}, "on_each_pair's_order": {"agree": 2, "disagree": 0, "too_close_to_tell": 1}, "mean_difference": -0.297, "mean_absolute_difference_as_percent_of_the_mean_size": 14.3, "mean_absolute_difference_in_changes_between_members_as_percent_of_their_mean_size": 74.4}, "ωB97M-V against r²SCAN+rVV10": {"on_each_member's_sign": {"agree": 3, "disagree": 0}, "on_each_pair's_order": {"agree": 3, "disagree": 0}, "mean_difference": -0.01, "mean_absolute_difference_as_percent_of_the_mean_size": 0.8, "mean_absolute_difference_in_changes_between_members_as_percent_of_their_mean_size": 11.6}, "RPBE against r²SCAN+rVV10": {"on_each_member's_sign": {"agree": 3, "disagree": 0}, "on_each_pair's_order": {"agree": 0, "disagree": 2, "too_close_to_tell": 1}, "mean_difference": -0.7, "mean_absolute_difference_as_percent_of_the_mean_size": 33.8, "mean_absolute_difference_in_changes_between_members_as_percent_of_their_mean_size": 116.3}}}, {"quantity": "the saddle's energy from the gas, in eV", "methods_and_checks": ["A model of a step in thermal atomic layer etching. Materials and reagents are varied systematically, so this pair needn't be a known or workable etch. A star marks what is bound to the surface. Each gas is the one written molecule, though some would condense or form dimers, as those of Al and Ga do strongly. Plane-wave PAW DFT on slabs in the DFT code, with no zero-point terms. A learned potential proposed the structures, r²SCAN+rVV10 converged them, and any other method is a single point on those. This sort missed our check against the temperatures at which chlorosilanes begin to exchange Cl for F on fluoride powders, which tests only an order. Over 14 cases, the path's highest point over the free reagent in r²SCAN+rVV10 put 16 of 22 like pairs (73%) in the measured order, where the mark was 75% and chance gives 50%. No other reagent or sort of surface was tested. Si(CH₃)₄, which doesn't react, lay above SiCl₄ on 5 of the 5 fluorides that have both values, where the mark was 5 of 6. No single step's measured barrier was found. RPBE has no dispersion term, so can put a state that dispersion binds, as it does a large adsorbed molecule, far too high. The methods' agreement is therefore also counted without it. A search with twice the effort and another seed led DFT to a highest saddle or a product over 0.1 eV lower in 8 of 28 repeated cases (by up to 1.19 eV), and to another sort of outcome in 3. On bare oxides alone, it found a lower one in 4 of 7. "], "members": [{"member": "β-ZrF₄(-111)", "note": "F* + Zn(CH₃)₂ → CH₃* + ZnF(CH₃). Zn goes to a terminal F of the same Zr atom. In r²SCAN+rVV10 this path's own products lie 1.2 eV above the saddle.", "r²SCAN+rVV10": 0.09, "HSE06-D3(BJ)": 0.18, "rev-vdW-DF2": 0.46, "RPBE": 1.2, "ωB97M-V": 0.18}, {"member": "β-ZrF₄(100)", "note": "F* + Zn(CH₃)₂ → CH₃* + ZnF(CH₃). Zn goes to a terminal F of the same Zr atom. In r²SCAN+rVV10 this path's own products lie 1.8 eV above the saddle. Only a part of the step has a saddle."}, {"member": "β-ZrF₄(100) with one added ZrF₄ unit", "note": "F* + Zn(CH₃)₂ → CH₃* + ZnF(CH₃). Zn goes to a terminal F of the same Zr atom. The Zn–F bond is already made at the path's start, and its forming may have a barrier. In r²SCAN+rVV10 this path's own products lie 1.8 eV above the saddle. Its starting surface lies 0.1 eV above its lowest form. Its own record lists a doubt.", "r²SCAN+rVV10": -0.52, "HSE06-D3(BJ)": -0.4, "rev-vdW-DF2": -0.15, "RPBE": 0.6, "ωB97M-V": -0.48}], "agreement": {"margin": 0.03, "all methods but RPBE": {"on_each_member's_sign": {"agree": 2, "disagree": 0}, "on_each_pair's_order": {"agree": 1, "disagree": 0}}, "all methods": {"on_each_member's_sign": {"agree": 1, "disagree": 1}, "on_each_pair's_order": {"agree": 1, "disagree": 0}}, "HSE06-D3(BJ) against r²SCAN+rVV10": {"on_each_member's_sign": {"agree": 2, "disagree": 0}, "on_each_pair's_order": {"agree": 1, "disagree": 0}, "mean_difference": 0.105, "mean_absolute_difference_as_percent_of_the_mean_size": 34.4, "mean_absolute_difference_in_changes_between_members_as_percent_of_their_mean_size": 4.9}, "rev-vdW-DF2 against r²SCAN+rVV10": {"on_each_member's_sign": {"agree": 2, "disagree": 0}, "on_each_pair's_order": {"agree": 1, "disagree": 0}, "mean_difference": 0.37, "mean_absolute_difference_as_percent_of_the_mean_size": 121.3, "mean_absolute_difference_in_changes_between_members_as_percent_of_their_mean_size": 0.0}, "ωB97M-V against r²SCAN+rVV10": {"on_each_member's_sign": {"agree": 2, "disagree": 0}, "on_each_pair's_order": {"agree": 1, "disagree": 0}, "mean_difference": 0.065, "mean_absolute_difference_as_percent_of_the_mean_size": 21.3, "mean_absolute_difference_in_changes_between_members_as_percent_of_their_mean_size": 8.2}, "RPBE against r²SCAN+rVV10": {"on_each_member's_sign": {"agree": 1, "disagree": 1}, "on_each_pair's_order": {"agree": 1, "disagree": 0}, "mean_difference": 1.11, "mean_absolute_difference_as_percent_of_the_mean_size": 365.6, "mean_absolute_difference_in_changes_between_members_as_percent_of_their_mean_size": 1.6}}}, {"quantity": "the adsorption energy, in eV", "methods_and_checks": ["A model of a step in thermal atomic layer etching. Materials and reagents are varied systematically, so this pair needn't be a known or workable etch. A star marks what is bound to the surface. Each gas is the one written molecule, though some would condense or form dimers, as those of Al and Ga do strongly. Plane-wave PAW DFT on slabs in the DFT code, with no zero-point terms. A learned potential proposed the structures, r²SCAN+rVV10 converged them, and any other method is a single point on those. This sort missed our check against the temperatures at which chlorosilanes begin to exchange Cl for F on fluoride powders, which tests only an order. Over 14 cases, the path's highest point over the free reagent in r²SCAN+rVV10 put 16 of 22 like pairs (73%) in the measured order, where the mark was 75% and chance gives 50%. No other reagent or sort of surface was tested. Si(CH₃)₄, which doesn't react, lay above SiCl₄ on 5 of the 5 fluorides that have both values, where the mark was 5 of 6. No single step's measured barrier was found. RPBE has no dispersion term, so can put a state that dispersion binds, as it does a large adsorbed molecule, far too high. The methods' agreement is therefore also counted without it. A search with twice the effort and another seed led DFT to a highest saddle or a product over 0.1 eV lower in 8 of 28 repeated cases (by up to 1.19 eV), and to another sort of outcome in 3. On bare oxides alone, it found a lower one in 4 of 7. "], "members": [{"member": "β-ZrF₄(-111)", "note": "F* + Zn(CH₃)₂ → CH₃* + ZnF(CH₃).", "r²SCAN+rVV10": -0.54, "HSE06-D3(BJ)": -0.58, "rev-vdW-DF2": -0.39, "RPBE": 0.32, "ωB97M-V": -0.54}, {"member": "β-ZrF₄(100)", "note": "F* + Zn(CH₃)₂ → CH₃* + ZnF(CH₃). Its own record lists a doubt.", "r²SCAN+rVV10": -0.81, "HSE06-D3(BJ)": -0.72, "rev-vdW-DF2": -0.53, "RPBE": 0.36, "ωB97M-V": -0.76}, {"member": "β-ZrF₄(100) with one added ZrF₄ unit", "note": "F* + Zn(CH₃)₂ → CH₃* + ZnF(CH₃). Its starting surface lies 0.1 eV above its lowest form. Its own record lists a doubt.", "r²SCAN+rVV10": -0.8, "HSE06-D3(BJ)": -0.74, "rev-vdW-DF2": -0.51, "RPBE": 0.41, "ωB97M-V": -0.73}], "agreement": {"margin": 0.03, "all methods but RPBE": {"on_each_member's_sign": {"agree": 3, "disagree": 0}, "on_each_pair's_order": {"agree": 2, "disagree": 0, "too_close_to_tell": 1}}, "all methods": {"on_each_member's_sign": {"agree": 0, "disagree": 3}, "on_each_pair's_order": {"agree": 0, "disagree": 2, "too_close_to_tell": 1}}, "HSE06-D3(BJ) against r²SCAN+rVV10": {"on_each_member's_sign": {"agree": 3, "disagree": 0}, "on_each_pair's_order": {"agree": 2, "disagree": 0, "too_close_to_tell": 1}, "mean_difference": 0.0367, "mean_absolute_difference_as_percent_of_the_mean_size": 8.8, "mean_absolute_difference_in_changes_between_members_as_percent_of_their_mean_size": 48.1}, "rev-vdW-DF2 against r²SCAN+rVV10": {"on_each_member's_sign": {"agree": 3, "disagree": 0}, "on_each_pair's_order": {"agree": 2, "disagree": 0, "too_close_to_tell": 1}, "mean_difference": 0.24, "mean_absolute_difference_as_percent_of_the_mean_size": 33.5, "mean_absolute_difference_in_changes_between_members_as_percent_of_their_mean_size": 51.9}, "ωB97M-V against r²SCAN+rVV10": {"on_each_member's_sign": {"agree": 3, "disagree": 0}, "on_each_pair's_order": {"agree": 2, "disagree": 0, "too_close_to_tell": 1}, "mean_difference": 0.04, "mean_absolute_difference_as_percent_of_the_mean_size": 5.6, "mean_absolute_difference_in_changes_between_members_as_percent_of_their_mean_size": 25.9}, "RPBE against r²SCAN+rVV10": {"on_each_member's_sign": {"agree": 0, "disagree": 3}, "on_each_pair's_order": {"agree": 0, "disagree": 2, "too_close_to_tell": 1}, "mean_difference": 1.08, "mean_absolute_difference_as_percent_of_the_mean_size": 150.7, "mean_absolute_difference_in_changes_between_members_as_percent_of_their_mean_size": 129.6}}}, {"quantity": "the reaction energy, in eV", "methods_and_checks": ["A model of a step in thermal atomic layer etching. Materials and reagents are varied systematically, so this pair needn't be a known or workable etch. A star marks what is bound to the surface. Each gas is the one written molecule, though some would condense or form dimers, as those of Al and Ga do strongly. Plane-wave PAW DFT on slabs in the DFT code, with no zero-point terms. A learned potential proposed the structures, r²SCAN+rVV10 converged them, and any other method is a single point on those. This sort missed our check against the temperatures at which chlorosilanes begin to exchange Cl for F on fluoride powders, which tests only an order. Over 14 cases, the path's highest point over the free reagent in r²SCAN+rVV10 put 16 of 22 like pairs (73%) in the measured order, where the mark was 75% and chance gives 50%. No other reagent or sort of surface was tested. Si(CH₃)₄, which doesn't react, lay above SiCl₄ on 5 of the 5 fluorides that have both values, where the mark was 5 of 6. No single step's measured barrier was found. RPBE has no dispersion term, so can put a state that dispersion binds, as it does a large adsorbed molecule, far too high. The methods' agreement is therefore also counted without it. A search with twice the effort and another seed led DFT to a highest saddle or a product over 0.1 eV lower in 8 of 28 repeated cases (by up to 1.19 eV), and to another sort of outcome in 3. On bare oxides alone, it found a lower one in 4 of 7. "], "members": [{"member": "β-ZrF₄(-111)", "note": "F* + Zn(CH₃)₂ → CH₃* + ZnF(CH₃).", "r²SCAN+rVV10": 1.33, "HSE06-D3(BJ)": 1.31, "rev-vdW-DF2": 1.33, "RPBE": 1.4, "ωB97M-V": 1.33}, {"member": "β-ZrF₄(100)", "note": "F* + Zn(CH₃)₂ → CH₃* + ZnF(CH₃). Its own record lists a doubt.", "r²SCAN+rVV10": 1.24, "HSE06-D3(BJ)": 1.19, "rev-vdW-DF2": 1.26, "RPBE": 1.38, "ωB97M-V": 1.25}, {"member": "β-ZrF₄(100) with one added ZrF₄ unit", "note": "F* + Zn(CH₃)₂ → CH₃* + ZnF(CH₃). The surfaces before and after are each in the lowest form that was found with the ligand on that atom, and not the path's own. Any moves count from a rebuilt surface, 0.06 eV below the prepared one in r²SCAN+rVV10, in which the Zr atom has 6 F as neighbours. r²SCAN+rVV10 chose those forms, and in rev-vdW-DF2, RPBE and HSE06-D3(BJ) the path's own starting surface is lower. Its own record lists a doubt.", "r²SCAN+rVV10": 1.3, "rev-vdW-DF2": 1.11, "RPBE": 0.6, "HSE06-D3(BJ)": 1.07, "ωB97M-V": 1.34}], "agreement": {"margin": 0.03, "all methods but RPBE": {"on_each_member's_sign": {"agree": 3, "disagree": 0}, "on_each_pair's_order": {"agree": 1, "disagree": 1, "too_close_to_tell": 1}}, "all methods": {"on_each_member's_sign": {"agree": 3, "disagree": 0}, "on_each_pair's_order": {"agree": 0, "disagree": 1, "too_close_to_tell": 2}}, "HSE06-D3(BJ) against r²SCAN+rVV10": {"on_each_member's_sign": {"agree": 3, "disagree": 0}, "on_each_pair's_order": {"agree": 1, "disagree": 1, "too_close_to_tell": 1}, "mean_difference": -0.1, "mean_absolute_difference_as_percent_of_the_mean_size": 7.8, "mean_absolute_difference_in_changes_between_members_as_percent_of_their_mean_size": 233.3}, "rev-vdW-DF2 against r²SCAN+rVV10": {"on_each_member's_sign": {"agree": 3, "disagree": 0}, "on_each_pair's_order": {"agree": 1, "disagree": 1, "too_close_to_tell": 1}, "mean_difference": -0.0567, "mean_absolute_difference_as_percent_of_the_mean_size": 5.4, "mean_absolute_difference_in_changes_between_members_as_percent_of_their_mean_size": 233.3}, "ωB97M-V against r²SCAN+rVV10": {"on_each_member's_sign": {"agree": 3, "disagree": 0}, "on_each_pair's_order": {"agree": 2, "disagree": 0, "too_close_to_tell": 1}, "mean_difference": 0.0167, "mean_absolute_difference_as_percent_of_the_mean_size": 1.3, "mean_absolute_difference_in_changes_between_members_as_percent_of_their_mean_size": 44.4}, "RPBE against r²SCAN+rVV10": {"on_each_member's_sign": {"agree": 3, "disagree": 0}, "on_each_pair's_order": {"agree": 0, "disagree": 1, "too_close_to_tell": 2}, "mean_difference": -0.163, "mean_absolute_difference_as_percent_of_the_mean_size": 23.5, "mean_absolute_difference_in_changes_between_members_as_percent_of_their_mean_size": 933.3}}}]}